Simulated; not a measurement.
{"formula": "KTaO3", "space_group": "Pm-3m", "property": "relaxed structure and ground state", "method": {"name": "PBEsol", "program": "dft", "in_general": "The crystal is relaxed with density functional theory in a plane-wave PAW code, using PBEsol, a GGA functional, with spin. DFT starts from a learned potential's guess (PET-MAD or PET-OMat) where that lies near the starting structure, and from the starting structure too where the guess goes far. A few collinear magnetic orders are tried wherever a moment survives, and the relaxation keeps the starting symmetry unless such an order lowers it. All this is at 0 K, for perfectly ordered crystals, without zero-point energy, spin–orbit coupling, a Hubbard U or long-range dispersion forces."}, "structure": {"cell": {"a": 3.985}, "sites": [["K", "1a", 0, 0, 0], ["Ta", "1b", 0.5, 0.5, 0.5], ["O", "3c", 0, 0.5, 0.5]], "relaxed_in": "PBEsol", "starting_structure": "a measured one from the Crystallography Open Database", "before_relaxation": {"space_group": "Pm-3m", "cell": {"a": 3.988}, "sites": [["K", "1a", 0, 0, 0], ["Ta", "1b", 0.5, 0.5, 0.5], ["O", "3c", 0, 0.5, 0.5]]}}, "values": {"volume_Å3_per_atom": 12.66, "density_g_per_cm3": 7.03, "formation_energy_eV_per_atom": -2.738, "band_gap_eV": 2.13, "least_direct_gap_eV": 2.74, "magnetic_order": "none"}, "measured": ["Measured at 298 K: a = 3.988 Å (Zhurova et al., Acta Crystallographica B, 2000; COD 2102087). The relaxed volume is 0.2% smaller."], "notes_on_the_results": {"notes": ["Relaxed KTaO₃: space group Pm-3m, 5 atoms in the primitive cell, 12.66 Å³ per atom, 7.03 g/cm³", "Neighbours: K has 12 O at 2.82 Å [KO₁₂ cuboctahedron]. Ta has 6 O at 1.99 Å [TaO₆ octahedron]. O has 2 Ta at 1.99 Å (180° apart) and 4 K at 2.82 Å. The shortest K–Ta distance is 3.45 Å, K–K 3.99 Å and Ta–Ta 3.99 Å.", "Formation energy: −2.738 eV per atom, from bcc K (space group Im-3m), bcc Ta (space group Im-3m) and O₂ molecules.", "Magnetism: no moments survive from a start with parallel spins.", "Band gap (PBEsol): 2.13 eV, indirect, from R to Γ. The least direct gap is 2.74 eV, at Γ."]}, "run_times": {"this_calculation": ["PBEsol single point, 2 runs (5 atoms): 4 s (686 k-points) and 11 s (128 k-points, spin-polarised) on 4 vCPUs (Intel Xeon).", "PBEsol relaxation (5 atoms, 128 k-points, 4 steps): 2 s on 4 vCPUs (Intel Xeon).", "PBEsol single point with band energies, 2 runs (5 atoms, 128 k-points): 1 s (bands at 44 k-points) and 3 s (bands at 4 k-points) on 4 vCPUs (Intel Xeon).", "Together these used 84 vCPU-seconds."]}}